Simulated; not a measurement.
{"formula": "SrInF5", "space_group": "C2/c", "property": "relaxed structure and formation energy", "method": {"name": "r²SCAN", "program": "dft", "known_error": "On oxides and halides in our tests, it missed measured formation enthalpies by 0.07 eV per atom and volumes by 1% on average. Its competing phases and elements may have used any of our builds. Put on one zero, their energies agreed within 0.13 meV per atom in nine of ten, but about one magnetic run in fifty ended in another state."}, "notes": ["A learned potential took the relaxation's first steps, and DFT finished it. No distortion of lower symmetry was looked for, except any that an order of spins or orbitals brings, so the crystal may be unstable against one.", "The hull is built from a list of measured and predicted phases of these elements, in the same method. Most of those were relaxed by a learned potential and then loosely by DFT, which in a few left the potential's cell as it was.", "A label such as F1 counts that element's sites, in the structure's order.", "The formation energy is relative to fcc Sr (ferromagnetic in r²SCAN, unlike the real metal; the moments lower that metal by about 8 meV per Sr atom), tetragonal In and F₂ molecules.", "Our list of phases has no other structure of this formula, so none was compared.", "The gap of a halide in r²SCAN is typically 25 to 35% too narrow, by our tests."], "values": {"formation_energy_eV_per_atom": -3.4, "energy_above_hull_meV_per_atom": 47, "cohesive_energy_eV_per_atom": 4.63, "band_gap_eV": 5.99, "gap_is_direct": true, "least_direct_gap_eV": 5.99, "density_g_per_cm3": 3.96, "volume_Å3_per_atom": 17.8, "magnetic_order": "none", "dimensions_of_bonding": 3, "is_polar": false, "nearest_neighbours_Å": {"In–F": 2.03, "Sr–F": 2.37}, "neighbours": {"Sr": "7 F at 2.37 to 2.60 Å [distorted SrF₇ pentagonal bipyramid]", "In": "6 F (2 at 2.03, 2 at 2.09 and 2 at 2.13 Å) [InF₆ octahedron, angles 82 to 98°]", "F1": "2 In at 2.13 Å (148° apart) and 1 Sr at 2.60 Å", "F2": "1 In at 2.09 Å and 2 Sr at 2.46 and 2.57 Å", "F3": "1 In at 2.03 Å and 1 Sr at 2.37 Å"}, "shortest_distances_of_other_pairs_Å": {"Sr–In": 3.78}, "lowest_mixture_of_other_formulas": [{"formula": "Sr2InF7", "space_group": "P2_1/c", "share_of_atoms": 0.714, "formation_energy_eV_per_atom": -3.703, "structure_is_from": "the Materials Project"}, {"formula": "InF3", "space_group": "R-3c", "share_of_atoms": 0.286, "formation_energy_eV_per_atom": -2.804, "structure_is_from": "the Materials Project"}], "energy_above_that_mixture_meV_per_atom": 47}, "structure": {"cell": {"a": 9.679, "b": 6.948, "c": 8.185, "beta": 115.09}, "sites": [["Sr", "4e", 0, 0.4575, 0.25], ["In", "4a", 0, 0, 0], ["F", "4e", 0, 0.0839, 0.25], ["F", "8f", 0.0089, 0.2977, 0.9716], ["F", "8f", 0.2307, 0.0175, 0.6183]], "relaxed_in": "r²SCAN", "before_relaxation": {"source": "a calculated one from the Alexandria database", "space_group": "C2/c", "cell": {"a": 9.697, "b": 7.049, "c": 8.296, "beta": 114.35}, "sites": [["Sr", "4e", 0, 0.4578, 0.25], ["In", "4a", 0, 0, 0], ["F", "4e", 0, 0.0871, 0.25], ["F", "8f", 0.0097, 0.298, 0.9708], ["F", "8f", 0.2313, 0.019, 0.617]]}}, "notes_on_the_results": {"notes": ["Through its 7 F, Sr shares edges with 2 Sr and 2 In, and corners with 4 In. Through its 6 F, In shares edges with 2 Sr, and corners with 4 Sr and 2 In (In–F–In 148°).", "The relaxed crystal is itself among the listed phases, one from Alexandria.", "No moments survive from a start with parallel spins.", "The band gap is direct, at Γ."]}, "run_times": {"relaxation_and_ground_state": ["The learned potential PET-MAD, first guess at the structure, which DFT may not use (14 atoms): 15 s on 4 vCPUs (AMD EPYC).", "r²SCAN single point (14 atoms, 45 k-points, spin-polarised): 13 s on 4 vCPUs (AMD EPYC).", "r²SCAN single point (14 atoms, 168 k-points): 9 s on 16 vCPUs (AMD EPYC).", "r²SCAN relaxation (14 atoms, 45 k-points, 5 steps): 6 s on 16 vCPUs (AMD EPYC).", "r²SCAN single point with band energies (14 atoms, 45 k-points, bands at 106 k-points): 11 s on 16 vCPUs (AMD EPYC).", "r²SCAN single point with band energies (14 atoms, 45 k-points, bands at 5 k-points): 11 s on 4 vCPUs (AMD EPYC).", "Together these used 9.5 vCPU-minutes."]}}